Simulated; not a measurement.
{"formula": "CaGe2O5", "space_group": "Pbam", "property": "self-trapping of a carrier as a small polaron", "of": {"carrier": "electron"}, "method": {"name": "r²SCAN supercell at one k-point, searched from several distortions in PBEsol, with the carrier's self-interaction avoided by taking its energy from an orbital of the distorted, neutral cell and its forces from a run with a twentieth of it, and corrected for the cell's size", "program": "VASP 6.6.1, with our DFT code for the permittivities, and pydefect 0.10.1 for the correction", "known_error": "In 34 cases in oxides and halides, of which only three were free holes, it agreed with measurement on whether a carrier traps itself."}, "notes": ["A starting distortion around a single atom was calculated for Ge, and for no other element.", "Only a few of the crystal's bonds and sites were distorted, so a trap elsewhere isn't ruled out.", "The remaining notes are on the crystal's structure and ground state.", "The measured crystal that matches it was made under high pressure, and may be only metastable at normal pressure.", "The gap in r²SCAN is typically 20 to 30% too narrow, by our tests."], "structure": {"cell": {"a": 7.314, "b": 8.294, "c": 5.722}, "sites": [["Ca", "4g", 0.1352, 0.3337, 0], ["Ge", "4e", 0, 0, 0.2466], ["Ge", "4h", 0.1086, 0.6458, 0.5], ["O", "4f", 0, 0.5, 0.2918], ["O", "4g", 0.1573, 0.0552, 0], ["O", "4h", 0.1567, 0.0719, 0.5], ["O", "8i", 0.1057, 0.7926, 0.2602]], "relaxed_in": "r²SCAN", "starting_structure": "a measured one from the Crystallography Open Database"}, "values": {"trapping_energy_eV": 0.0}, "ground_state": {"method": "r²SCAN", "program": "our DFT code", "energy_above_hull_meV_per_atom": 0, "magnetic_order": "none"}, "notes_on_the_results": {"notes": ["The supercell has 128 atoms, and its images lie 11.4 Å apart. In that cell, at one mean-value k-point, away from Γ, VASP relaxed three starting distortions with PBEsol, in which none bound the electron, and then the likeliest that hadn't stayed localised with r²SCAN. In r²SCAN, at that k-point, the undistorted cell's lowest empty orbital is 49% on Ge and 49% on O, counting only what lies within spheres about the atoms, which would miss much of it if it is s-like.", "No self-trapped electron was found. Held on a single Ge (one with 6 O neighbours), it costs 0.72 eV more than a free electron at the conduction-band bottom, and is on the verge of spreading out. So the trapping energy is given as 0. A large polaron, wider than the cell, isn't ruled out."]}, "run_times": {"this_property": ["Our DFT code, r²SCAN single point (32 atoms, 24 k-points): 15 s on 4 vCPUs (AMD EPYC).", "Our DFT code, r²SCAN DFPT Γ-point phonons, permittivity and Born charges with their ground state (32 atoms, 24 k-points, further k-points of its own for the field's response): 90 s on 16 vCPUs (AMD EPYC).", "pydefect, finite-size charge corrections, 3 runs: 6 s each on 4 vCPUs, summing to 18 s."]}}